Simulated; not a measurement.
{"title": "On bare bixbyite In₂O₃(111), one In atom takes 3 Cl and then 1 DME", "sort": "ligand addition", "process": "A model of a step in thermal atomic layer etching. Materials and reagents are varied systematically, so this pair needn't be a known or workable etch.", "surface": "bare bixbyite In₂O₃(111). The reacting atom is one of the top In atoms, chosen for its low coordination. It starts with 5 O as neighbours.", "notation": "Each energy is that of its equation's right side less the left, so it's negative where energy is released. What isn't in square brackets is a gas. DME is 1,2-dimethoxyethane.", "series": [{"series": "On oxides, a metal atom takes 3 Cl and then 1 DME", "what_changes": "the surface", "here": "bare bixbyite In₂O₃(111)"}, {"series": "On the (111) face of a bixbyite oxide, a metal atom takes 3 Cl and then 1 DME", "what_changes": "the compound", "here": "In₂O₃"}, {"series": "On bare bixbyite In₂O₃(111), one In atom takes 3 Cl and then 1 of a neutral base", "what_changes": "the ligand", "here": "DME"}], "method": {"slab": "The slab was cut from the bulk crystal, with 3 trilayers, of which the lowest is held. Its back is bare and relaxed. For this record DFT relaxed all but the 40 held atoms of the slab's 120 (In₄₈O₇₂), in a periodic cell of 14.32 by 14.32 Å at 120° (1.78 nm²) that is 27.5 Å high.", "dft": "Plane-wave PAW DFT in our DFT code, with a cutoff of 570 eV (around which the plane waves fade out), the Γ point alone, Gaussian smearing of 0.02 eV and a dipole correction. Each gas is one molecule in a box, at the same cutoff. Structures were converged on r²SCAN+rVV10's own forces, to 0.03 eV/Å unless a doubt says otherwise, by our optimiser, in which a learned potential only chooses the next point. Each energy is then a single point with a search for lower electronic states, magnetic ones included. The values in HSE06-D3(BJ), rev-vdW-DF2, RPBE and ωB97M-V are such single points on r²SCAN+rVV10's structures, and not those methods' own minima or saddles. RPBE has no dispersion term, so can put a state that dispersion binds, as it does a large adsorbed molecule, far too high.", "search": "Each changed surface was searched with the potential PET-MAD-S 1.6, learned from r²SCAN without spin, with D3(BJ) added, in 480 to 912 relaxations from random starts, short hot dynamics, ligands placed anew, hops of anions and hops of protons. Only forms in which every ligand is whole and bonded to the reacting atom, and no other metal atom has moved by over 1.6 Å, were counted. Those counts include a deeper search, from new starts and with more moves of anions, for the surface with 3 Cl on its In atom and 3 H on its O atoms, the surface with 3 Cl and 1 DME on its In atom and 3 H on its O atoms and the surface without its In atom and with 3 H in its place. Some of its starts had the Cl and OH where other ligands' searches had put them. The vacancy was also searched without the limit on moves, which gained 0.1 eV at most. More starts were then made from these states' forms and their relatives' (with other ligands, or more or fewer, on this slab or a like one), and most were first relaxed and ranked with a second learned potential. Such a start led DFT to the given form of [the surface with 3 Cl on its In atom and 3 H on its O atoms] and [the surface with 3 Cl and 1 DME on its In atom and 3 H on its O atoms]. This record's counts and times leave out that ranking, and the starts that weren't kept. Molecules' shapes and spins were searched with the learned potential OrbMol-v2. DFT relaxed the lowest one or few of each, and its own lowest is given. A lower form may exist.", "crystal": "The bulk crystal is In₂O₃ in the space group Ia-3, relaxed in r²SCAN+rVV10, with a 3×3×3 mesh of k-points."}, "known_errors": ["This sort of step hasn't been checked against measurements on surfaces.", "A search with twice the effort and another seed led DFT to a form of one of the changed surfaces over 0.1 eV lower in 11 of 46 repeated cases (by up to 1.33 eV). Those repeats were made without any deeper search. On halides, slabs with 1.5 to 2.1 times the atoms changed 12 cases' energies by 0.076 eV on average (2.1% of their mean size), and by at most 0.22. VASP, on the same structures and where it found the same total moments, changed 26 cases' energies by 0.035 eV on average (1.3% of their mean size), and by at most 0.18. A finer k-mesh changed 24 cases' energies by 0.007 eV on average (0.2% of their mean size), and by at most 0.08.", "With two or more ligands on the atom, one search alone can miss a far lower form. ", "Molecules and crystals passed our check of the changes between like cases, against measured or tabulated enthalpies, which include the vibrations that these energies lack. r²SCAN+rVV10's mean errors, with their shares of the enthalpies' mean size, were 0.17 eV (5%) for 19 sublimations of halides, 0.10 eV (9%) for 13 gaseous dimers and adducts, 0.31 eV (33%) for 9 gas reactions that each exchange two to four F for Cl (half of it from InF₃ alone) and 0.33 eV (35%) for 4 reactions that form gaseous acetylacetonates. In the first two groups its values mostly lie above the enthalpies. On r²SCAN+rVV10's structures the four shares were 4, 8, 50 and 52% in HSE06-D3(BJ); 11, 10, 39 and 46% in rev-vdW-DF2; 43, 42, 41 and 53% in RPBE; 4, 5, 35 and 24% in ωB97M-V.", "Energies are electronic ones, extrapolated to no smearing, with no zero-point, thermal or entropy terms and no spin–orbit coupling. They hold for this slab and coverage, and the slab's size wasn't varied for this case.", "These are differences between minima. No barrier was calculated, nor any decomposition of the ligands, and each gas is the one written molecule, though some would condense or form larger ones."], "values": [{"quantity": "energy to take up the last ligand", "definition": "[the surface with 3 Cl on its In atom and 3 H on its O atoms] + DME → [the surface with 3 Cl and 1 DME on its In atom and 3 H on its O atoms]", "eV": {"r²SCAN+rVV10": -1.1, "HSE06-D3(BJ)": -1.02, "rev-vdW-DF2": -0.92, "RPBE": 0.2, "ωB97M-V": -1.28}, "agreement": "The 4 methods with dispersion agree on the sign, and span 0.36 eV, or 33% of r²SCAN+rVV10's value. RPBE, without dispersion, has the opposite sign to r²SCAN+rVV10."}, {"quantity": "energy for the atom to leave with its ligands", "definition": "[the surface with 3 Cl and 1 DME on its In atom and 3 H on its O atoms] → [the surface without its In atom and with 3 H in its place] + InCl₃(DME)", "eV": {"r²SCAN+rVV10": 3.72, "HSE06-D3(BJ)": 3.62, "rev-vdW-DF2": 2.9, "ωB97M-V": 3.92}}, {"quantity": "energy of the whole removal from this site", "definition": "[the starting surface] + 3 HCl + DME → [the surface without its In atom and with 3 H in its place] + InCl₃(DME)", "eV": {"r²SCAN+rVV10": -2.62, "HSE06-D3(BJ)": -2.59, "rev-vdW-DF2": -2.34, "RPBE": -1.98, "ωB97M-V": -2.64}, "agreement": "The 4 methods with dispersion agree on the sign, and span 0.30 eV, or 11% of r²SCAN+rVV10's value. RPBE, without dispersion, has the same sign as r²SCAN+rVV10."}, {"quantity": "energy of the whole removal from the bulk crystal", "definition": "[one In atom's share of the bulk crystal] + 3 HCl + DME → InCl₃(DME) + 1.5 H₂O", "eV": {"r²SCAN+rVV10": -1.39, "HSE06-D3(BJ)": -1.45, "rev-vdW-DF2": -1.41, "RPBE": -1.66, "ωB97M-V": -1.46}, "agreement": "The 4 methods with dispersion agree on the sign, and span 0.07 eV, or 5% of r²SCAN+rVV10's value. RPBE, without dispersion, has the same sign as r²SCAN+rVV10."}], "notes": ["In the search for the surface with 3 Cl on its In atom and 3 H on its O atoms, the learned potential met a form 0.98 eV below the given one, in which a ligand was no longer bonded to the reacting atom, and which DFT didn't calculate. That form was passed over, so the state may be metastable.", "With 3 Cl, 3 of the surface's own O have changed site. That state's energy includes this, on which the methods can differ much.", "With 3 Cl, a ligand is mainly bonded to a neighbouring In atom.", "In the search for the surface with 3 Cl and 1 DME on its In atom and 3 H on its O atoms, the learned potential met a form 0.68 eV below the given one, in which a ligand was no longer bonded to the reacting atom, and which DFT didn't calculate. That form was passed over, so the state may be metastable.", "With 3 Cl and 1 DME, 1 Cl lies under the surface, and no way there was calculated. So that state's energy isn't that of binding on top.", "With 3 Cl and 1 DME, 2 of the surface's own O have changed site. That state's energy includes this, on which the methods can differ much."], "states": {"about": "All of these are r²SCAN+rVV10's, unless a key names another method. An atom's number is its place in the cell, and a bonded neighbour is any atom within about 1.3 times the sum of the covalent radii. A slab's gap and edges are those of the whole thin slab at its k-points, surface states and underside included, so they aren't the material's own. Where a molecule has no bound empty level, its LUMO is a state of its box. The dipole is the whole cell's, and is positive where its positive end is on top. Numbers differ from state to state. Positions are those of the reacting atom, its ligands and their bonded neighbours, or of the atoms around a vacancy, with the vacuum along +z.", "each": [{"state": "the starting surface", "formula": "In₄₈O₇₂", "bonded_neighbours_Å": {"In107": "O116 2.10, O78 2.13, O109 2.13, O110 2.15, O89 2.30"}, "bonds_that_tie_it_to_the_surface_Å": {"In107": [2.1, 2.13, 2.13, 2.15, 2.3]}, "bader_charges_e": {"In107": 1.91}, "gap_eV": {"r²SCAN+rVV10": 1.42, "HSE06-D3(BJ)": 2.39}, "band_edges_from_the_vacuum_eV": {"r²SCAN+rVV10": {"highest_filled": -6.51, "lowest_empty": -5.09}, "HSE06-D3(BJ)": {"highest_filled": -7.19, "lowest_empty": -4.8}}, "dipole_e_Å": 0.0, "positions_Å": "O78 5.51 3.12 10.99; O89 3.23 4.23 12.35; In107 5.17 3.21 13.09; O109 6.97 2.15 13.48; O110 5.53 5.29 13.48; O116 3.66 1.83 13.58"}, {"state": "the surface with 3 Cl on its In atom and 3 H on its O atoms", "formula": "In₄₈H₃O₇₂Cl₃", "other_starts_relaxed_by_dft_lie_higher_by_eV": [0.63, 0.97, 0.97, 1.12, 1.3, 1.31, 1.39], "bonded_neighbours_Å": {"In107": "O110 2.00, O78 2.12, O89 2.14, Cl124 2.54, Cl125 2.68", "H121": "O109 0.96", "H122": "O116 0.96", "H123": "O118 0.96"}, "bonds_that_tie_it_to_the_surface_Å": {"In107": [2.0, 2.12, 2.14]}, "ligands'_bonds_to_metal_atoms_Å": ["Cl: Cl124–In93 2.80, Cl124–In105 2.70, Cl124–In107 2.54", "Cl: Cl125–In102 2.52, Cl125–In107 2.68", "Cl: Cl126–In99 2.52, Cl126–In106 2.82, Cl126–In107 3.08"], "rise_from_its_starting_place_Å": 0.02, "bader_charges_e": {"In107": 1.84, "Cl124": -0.61, "Cl125": -0.64, "Cl126": -0.65, "sum over the ligands": -1.89}, "gap_eV": {"r²SCAN+rVV10": 1.5, "HSE06-D3(BJ)": 2.49}, "dipole_e_Å": 0.3}, {"state": "the surface with 3 Cl and 1 DME on its In atom and 3 H on its O atoms", "formula": "In₄₈C₄H₁₃O₇₄Cl₃", "other_starts_relaxed_by_dft_lie_higher_by_eV": [0.62, 0.7, 0.7, 0.7], "bonded_neighbours_Å": {"In107": "O110 2.05, O116 2.05, O89 2.26, O127 2.33, Cl126 2.60, Cl125 2.89, Cl124 2.97", "H121": "O109 0.96", "H122": "O78 0.96", "H123": "O120 0.96"}, "bonds_that_tie_it_to_the_surface_Å": {"In107": [2.05, 2.05, 2.26]}, "ligands'_bonds_to_metal_atoms_Å": ["Cl: Cl124–In99 2.77, Cl124–In106 2.63, Cl124–In107 2.97", "Cl: Cl125–In102 2.73, Cl125–In105 2.87, Cl125–In107 2.89", "Cl: Cl126–In55 2.62, Cl126–In60 2.63, Cl126–In107 2.60", "DME: O127–In107 2.33, O131–In104 2.51"], "rise_from_its_starting_place_Å": 0.73, "bader_charges_e": {"In107": 1.9, "Cl124": -0.66, "Cl125": -0.7, "Cl126": -0.69, "O127": -1.13, "O131": -1.14, "sum over the ligands": -2.01}, "gap_eV": {"r²SCAN+rVV10": 1.47, "HSE06-D3(BJ)": 2.44}, "band_edges_from_the_vacuum_eV": {"r²SCAN+rVV10": {"highest_filled": -5.5, "lowest_empty": -4.03}, "HSE06-D3(BJ)": {"highest_filled": -6.21, "lowest_empty": -3.77}}, "dipole_e_Å": 0.93, "positions_Å": "In55 5.39 1.09 9.69; In60 7.24 4.21 9.90; O78 10.22 8.14 14.35; O89 3.21 4.13 12.20; In99 7.37 -0.19 12.98; In102 3.47 6.27 12.87; In104 7.30 6.33 13.12; In105 1.70 2.80 13.10; In106 9.17 3.01 13.02; In107 4.68 3.55 13.82; O109 9.10 -0.83 14.25; O110 5.36 5.44 13.43; O116 3.52 1.86 13.88; O120 1.73 -0.98 14.11; H121 9.04 -0.78 15.21; H122 10.21 8.07 15.31; H123 1.74 -0.85 15.06; Cl124 7.19 2.12 14.51; Cl125 2.37 4.89 14.94; Cl126 5.87 2.79 11.64; O127 5.12 3.75 16.10; C128 4.56 2.66 16.83; C129 5.28 4.91 16.94; C130 5.93 6.07 16.23; O131 7.14 5.74 15.56; C132 8.20 5.35 16.42; H133 3.56 2.92 17.20; H134 5.22 2.41 17.67; H135 4.48 1.81 16.15; H136 4.30 5.23 17.30; H137 5.87 4.59 17.80; H138 5.28 6.48 15.46; H139 6.12 6.85 16.98; H140 9.08 5.25 15.79; H141 8.37 6.11 17.19; H142 7.99 4.38 16.89"}, {"state": "DME", "formula": "C₄H₁₀O₂", "bader_charges_e": {"O5": -1.12}}, {"state": "the surface without its In atom and with 3 H in its place", "formula": "In₄₇H₃O₇₂", "other_starts_relaxed_by_dft_lie_higher_by_eV": [0.07, 0.17], "bonded_neighbours_Å": {"H120": "O108 1.00", "H121": "O109 0.97", "H122": "O115 0.96", "O108": "H120 1.00, In106 2.19, In99 2.20", "O78": "In60 2.15, In55 2.18, In63 2.21", "O89": "In102 2.10, In105 2.11, In63 2.19", "O109": "H121 0.97, In104 2.14, In102 2.18", "O115": "H122 0.96, In93 2.16, In105 2.16"}, "gap_eV": {"r²SCAN+rVV10": 1.46, "HSE06-D3(BJ)": 2.44}, "dipole_e_Å": 0.03, "positions_Å": "O78 5.58 3.09 11.04; O89 3.15 4.25 12.43; O108 6.95 2.18 13.29; O109 5.50 5.57 13.58; O115 3.37 1.67 13.91; H120 6.40 2.57 12.55; H121 5.46 4.63 13.36; H122 4.22 2.13 13.91"}, {"state": "InCl₃(DME)", "formula": "InC₄H₁₀O₂Cl₃", "other_starts_relaxed_by_dft_lie_higher_by_eV": [0.12], "bonded_neighbours_Å": {"In1": "O9 2.33, O5 2.44, Cl3 2.35, Cl2 2.35, Cl4 2.36"}, "bader_charges_e": {"In1": 1.75, "Cl2": -0.62, "Cl3": -0.61, "Cl4": -0.62, "O5": -1.13, "O9": -1.14}, "homo_lumo_gap_eV": {"r²SCAN+rVV10": 4.96, "HSE06-D3(BJ)": 5.89}, "positions_Å": "In1 7.85 9.97 8.41; Cl2 7.45 11.07 10.46; Cl3 8.02 11.04 6.33; Cl4 6.21 8.28 8.16; O5 10.12 10.83 8.66; C6 10.24 12.25 8.81; C7 10.77 10.10 9.69; C8 10.74 8.66 9.27; O9 9.39 8.31 8.99; C10 9.27 6.93 8.59; H11 9.67 12.69 8.00; H12 9.82 12.56 9.77; H13 11.29 12.53 8.74; H14 10.25 10.25 10.65; H15 11.81 10.44 9.79; H16 11.34 8.52 8.36; H17 11.13 8.02 10.06; H18 9.86 6.75 7.70; H19 8.21 6.75 8.40; H20 9.62 6.30 9.41"}, {"state": "HCl", "formula": "HCl", "bonded_neighbours_Å": {"H1": "Cl2 1.28"}, "bader_charges_e": {"H1": 0.29, "Cl2": -0.29}}, {"state": "H₂O", "formula": "H₂O", "bonded_neighbours_Å": {"H1": "O2 0.96"}, "bader_charges_e": {"H1": 0.57, "O2": -1.14}}]}, "run_times": ["r²SCAN+rVV10 relaxation in our DFT code, with the learned potential PET-MAD choosing the steps, 20 runs (120 to 142 atoms): 43 to 193 s each on 16 vCPUs (AMD EPYC, AMD EPYC 9755, Intel Xeon).", "r²SCAN+rVV10 single point in our DFT code, with a search for lower electronic states, 20 runs (120 to 142 atoms): 70 to 396 s each on 16 vCPUs (AMD EPYC, AMD EPYC 9755, AMD EPYC 9R45, Intel Xeon).", "search for low forms with the learned potential PET-MAD and D3(BJ), 22 runs (122 to 150 atoms): 722 to 8,213 s each on 16 vCPUs (AMD EPYC, Intel Xeon).", "search for low forms with the learned potential PET-MAD and D3(BJ), 2 runs (120 to 122 atoms): 1,525 to 2,192 s each on 32 vCPUs (AMD EPYC).", "rev-vdW-DF2 single point in our DFT code, with a search for lower electronic states, 5 runs (120 to 142 atoms): 56 to 156 s each on 16 vCPUs (AMD EPYC, AMD EPYC 9755).", "RPBE single point in our DFT code, with a search for lower electronic states, 5 runs (120 to 142 atoms): 35 to 114 s each on 16 vCPUs (AMD EPYC, AMD EPYC 9755).", "HSE06-D3(BJ) single point in our DFT code, with a search for lower electronic states, 4 runs (120 to 142 atoms): 15 to 20 s each on one H100.", "ωB97M-V single point in our DFT code, with a search for lower electronic states, 2 runs (120 to 122 atoms): 31 to 50 s each on one H200.", "ωB97M-V single point in our DFT code, with a search for lower electronic states, 3 runs (122 to 142 atoms): 39 to 40 s each on one H100.", "search for a molecule's low forms with the learned potential OrbMol-v2, 4 runs (2 to 20 atoms): 8 to 46 s each on 8 vCPUs (AMD EPYC, Intel Xeon).", "r²SCAN+rVV10 relaxation of a molecule in our DFT code, with the learned potential OrbMol-v2 choosing the steps, 5 runs (2 to 20 atoms): 13 to 48 s each on 16 vCPUs (AMD EPYC).", "r²SCAN+rVV10 single point of a molecule in our DFT code, with a search for lower electronic states, 3 runs (2 to 16 atoms): 32 to 47 s each on 8 vCPUs (AMD EPYC).", "rev-vdW-DF2 single point of a molecule in our DFT code, with a search for lower electronic states, 3 runs (2 to 16 atoms): 18 to 30 s each on 8 vCPUs (AMD EPYC).", "RPBE single point of a molecule in our DFT code, with a search for lower electronic states, 3 runs (2 to 16 atoms): 9 to 15 s each on 8 vCPUs (AMD EPYC).", "HSE06-D3(BJ) single point of a molecule in our DFT code, with a search for lower electronic states (16 atoms): 13 s on one H200.", "ωB97M-V single point of a molecule in our DFT code, with a search for lower electronic states (16 atoms): 20 s on one H200.", "HSE06-D3(BJ) single point in our DFT code, with a search for lower electronic states (122 atoms): 17 s on one H200.", "r²SCAN+rVV10 single point of a molecule in our DFT code, with a search for lower electronic states, 2 runs (20 atoms): 105 to 116 s each on 16 vCPUs (Intel Xeon).", "rev-vdW-DF2 single point of a molecule in our DFT code, with a search for lower electronic states (20 atoms): 86 s on 16 vCPUs (Intel Xeon).", "RPBE single point of a molecule in our DFT code, with a search for lower electronic states (20 atoms): 19 s on 16 vCPUs (AMD EPYC).", "HSE06-D3(BJ) single point of a molecule in our DFT code, with a search for lower electronic states (20 atoms): 71 s on 16 vCPUs (AMD EPYC).", "ωB97M-V single point of a molecule in our DFT code, with a search for lower electronic states (20 atoms): 610 s on 16 vCPUs (Intel Xeon).", "HSE06-D3(BJ) single point of a molecule in our DFT code, with a search for lower electronic states, 2 runs (2 to 3 atoms): 17 to 20 s each on 8 vCPUs (AMD EPYC).", "ωB97M-V single point of a molecule in our DFT code, with a search for lower electronic states, 2 runs (2 to 3 atoms): 60 to 66 s each on 8 vCPUs (AMD EPYC).", "r²SCAN+rVV10 single point of the bulk crystal in our DFT code, with a search for lower electronic states (40 atoms): 20 s on 16 vCPUs (AMD EPYC).", "rev-vdW-DF2 single point of the bulk crystal in our DFT code, with a search for lower electronic states (40 atoms): 20 s on 16 vCPUs (Intel Xeon).", "RPBE single point of the bulk crystal in our DFT code, with a search for lower electronic states (40 atoms): 14 s on 16 vCPUs (Intel Xeon).", "HSE06-D3(BJ) single point of the bulk crystal in our DFT code, with a search for lower electronic states (40 atoms): 23 s on one H100.", "ωB97M-V single point of the bulk crystal in our DFT code, with a search for lower electronic states (40 atoms): 45 s on one H200."]}